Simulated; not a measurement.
{"material": "amorphous Al₇₃Zr₂₇ oxide", "nominal_atomic_percent": {"Al": 27.7, "O": 62.05, "Zr": 10.25}, "how_its_cells_were_made": "The learned potential PET-MAD-S 1.6 cooled 6 melts of about 101 atoms (starting temperature 3400 to 3800 K) at 74 to 84 K/ps, with its pressure corrected to DFT's, to 45% of their starting temperature, and then to 300 K in a few ps. VASP, in r²SCAN+rVV10 without spin, then relaxed each glass's atoms and volume at 0 K. Springs kept the hot anions from pairing. So fast a quench leaves more disorder than a real glass has, and the composition may really crystallise or unmix.", "cell": "Number 5 of 6. One cell's values scatter about the glass's.", "atoms_in_the_cell": {"Al": 28, "O": 64, "Zr": 11}, "structure": {"method": "A learned potential's quench, last relaxed in r²SCAN+rVV10 by our DFT code.", "cubic_cell_side_angstrom": 10.768, "positions_angstrom": {"Al": [[2.55, 9.25, 8.93], [5.08, 5.59, 9.54], [0.15, 0.54, 0.95], [2.23, 1.52, 3.11], [1.47, 2.36, 5.39], [1.39, 7.75, 6.5], [5.42, 8.17, 7.54], [5.5, 3.09, 8.12], [4.29, 5.85, 6.59], [1.05, 5.5, 2.23], [9.73, 1.53, 3.68], [5.73, 7.96, 4.38], [6.72, 7.94, 0.22], [9.92, 10.7, 6.18], [8.26, 9.07, 8.16], [3.3, 1.26, 0.56], [7.15, 3.06, 2.55], [1.95, 8.63, 1.25], [7.69, 3.56, 10.27], [8.82, 1.02, 9.0], [1.45, 5.39, 5.37], [5.82, 5.96, 1.83], [1.66, 10.35, 5.99], [3.82, 5.4, 3.44], [8.12, 0.57, 0.78], [3.13, 4.23, 0.45], [9.9, 8.8, 0.0], [3.22, 9.47, 4.07]], "O": [[10.19, 5.14, 2.65], [6.07, 4.02, 9.52], [2.15, 10.5, 7.69], [0.47, 9.57, 0.91], [6.05, 2.92, 3.97], [7.2, 7.34, 1.83], [1.62, 7.81, 8.26], [0.18, 5.49, 8.79], [9.3, 2.66, 6.24], [8.58, 7.69, 7.05], [8.46, 5.13, 10.49], [5.55, 9.21, 0.32], [2.48, 8.28, 10.42], [5.07, 0.88, 0.34], [3.82, 1.15, 2.33], [7.11, 4.77, 2.05], [6.36, 2.84, 6.61], [0.22, 6.63, 5.62], [7.43, 8.43, 4.47], [4.25, 9.08, 8.47], [5.19, 6.48, 8.08], [8.01, 5.52, 4.79], [6.56, 9.47, 7.83], [4.98, 9.51, 3.97], [2.58, 6.25, 6.38], [8.65, 2.76, 8.99], [4.47, 4.95, 5.0], [1.48, 4.64, 0.77], [9.58, 0.64, 2.14], [9.77, 8.72, 9.06], [3.35, 5.43, 9.91], [0.18, 9.24, 6.14], [0.89, 3.91, 6.06], [2.07, 5.47, 3.69], [4.22, 4.77, 1.82], [3.22, 2.73, 10.37], [1.61, 1.32, 1.39], [2.89, 2.87, 4.14], [2.54, 8.77, 5.51], [0.81, 2.46, 8.64], [2.94, 2.01, 6.46], [7.61, 2.41, 0.91], [5.64, 6.47, 0.15], [4.32, 4.14, 7.33], [4.81, 1.52, 8.41], [8.53, 2.79, 3.62], [9.56, 7.79, 3.19], [9.19, 0.04, 4.57], [2.92, 0.1, 9.97], [5.15, 7.46, 5.93], [3.1, 9.27, 2.33], [8.69, 5.02, 7.48], [10.07, 7.02, 0.16], [7.53, 7.73, 9.47], [8.48, 9.39, 0.88], [2.33, 0.19, 4.38], [0.6, 2.08, 3.78], [7.03, 0.08, 2.28], [7.38, 0.36, 9.84], [0.54, 1.0, 6.12], [8.91, 10.75, 7.6], [5.0, 6.77, 3.22], [1.53, 7.0, 1.51], [9.77, 0.71, 10.43]], "Zr": [[8.86, 6.04, 1.61], [1.54, 6.46, 10.04], [8.5, 9.46, 3.04], [10.28, 3.69, 7.72], [4.51, 2.98, 5.39], [5.4, 10.58, 9.38], [2.57, 1.62, 8.45], [9.09, 6.46, 8.86], [7.83, 3.61, 5.44], [5.11, 10.37, 1.95], [9.02, 7.1, 5.17]]}}, "density": {"method": "The volume that VASP's r²SCAN+rVV10 gave after the learned potential's quench.", "known_error": "It was 4% from the measured density (root mean square) in 45 oxide glasses and dense films.", "g_per_cm3": 3.7}, "thermal_conductivity": {"method": "Calculated by the harmonic theory of Allen and Feldman, in r²SCAN+rVV10 without spin, by our plane-wave PAW DFT code. That relaxed the cell's atoms again at its volume, to 0.003 eV/Å, and found its force constants by perturbation theory, at 500 eV and Γ. They were interpolated to 4×4×4 wavevectors, with the long-ranged forces of the Born charges. A mode's diffusivity sums its couplings to the others by the heat flux, and we gave that sum's delta function a Gaussian's standard deviation of 1.4 meV, which is four spacings of the lower half of the modes. The modes have Bose–Einstein statistics, and the structure is frozen at every temperature. Anharmonicity, the long free paths of sound waves, any electrons' heat and a film's interfaces are left out.", "known_error": "It usually reads low, and it failed its check on films. For about 55 bulk oxide glasses at room temperature, it gave a median 0.8 of the measured value, and 0.65 to 1.1 for eight in ten. About a quarter of those were measured as diffusivities, which we multiplied by our own heat capacities. For 19 oxide and nitride films the median was 0.8 too, but that range was 0.5 to 1.6, and it predicted the changes between one laboratory's films no better than assuming none. In–Zn and In–Ga–Zn oxides read 0.45 to 0.75, and no oxide of Hf or Zr could be checked. Other temperatures are nearly unchecked, and the cold values can be much lower still, as Si₃N₄'s was at 100 K.", "at_300_k_w_per_m_k": 1.09, "along_x_y_and_z_at_300_k_w_per_m_k": [0.988, 1.09, 1.18], "by_temperature_w_per_m_k": {"100 K": 0.442, "150 K": 0.676, "200 K": 0.856, "250 K": 0.989, "300 K": 1.09, "400 K": 1.21, "500 K": 1.28, "600 K": 1.33}}, "dielectric_response": {"method": "Perturbation theory in r²SCAN+rVV10 by our DFT code, on a shifted 2×2×2 mesh, with the ions' part from the harmonic modes at Γ. One soft mode can dominate that part in a cell.", "known_error": "These weren't themselves checked against measurements. In 356 oxide cells both constants were a median 2% above those of a method in VASP, whose static constant erred by about 25% against measured oxides. That one was 1.6 to 1.8 times too high for five of nine films with much La or Zr, and only 0.4 to 0.6 of the four highest measured constants, those of Nb₂O₅, SrTa₂O₆, LaLuO₃ and a bismuth borate.", "electronic_dielectric_constant": 3.23, "static_dielectric_constant": 10.6, "mean_born_charges_e": {"Al": 2.8, "O": -2.02, "Zr": 4.61}}, "run_times": ["r²SCAN+rVV10 relaxation, perturbation theory with a field and Allen–Feldman sums in our DFT code (103 atoms): 468 s on 16 vCPUs (AMD EPYC)."]}